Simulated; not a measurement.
{"formula": "Pb3Al2F12", "space_group": "P2_1/c", "property": "Bader charges", "method": {"name": "r²SCAN, with Bader's analysis of the density", "program": "our DFT code", "known_error": "In our tests on over 100 crystals, our DFT code's and VASP's mean charges of an element differed by 0.01 e in the median, and by about 0.3 e at most, in perchlorates, where our DFT code's match a calculation with all the electrons."}, "notes": ["Sites are numbered by element in the order of the structure's list, and are given only where an element's atoms differ by 0.05 e or more.", "A Bader charge is not an oxidation state: in a salt it's usually smaller, and in an alloy it also counts how the atoms share the space.", "Our own script averages the atoms' charges, and gives any maximum of the density on a bond between two like atoms of a non-metal or metalloid to those atoms.", "The values leave out spin–orbit coupling.", "The remaining notes are on the crystal's structure and ground state.", "Without spin–orbit coupling, the gap in r²SCAN of a halide of Tl or Pb is typically about 10% too narrow.", "With spin–orbit coupling a gap in r²SCAN is usually too narrow, so it needn't be nearer the real one than the gap without."], "caution": "The crystal's structure or ground state is in some doubt; see the notes after the results.", "structure": {"cell": {"a": 9.424, "b": 9.576, "c": 13.72, "beta": 132.63}, "sites": [["Pb", "4e", 0.1554, 0.1158, 0.171], ["Pb", "4e", 0.2118, 0.5023, 0.0016], ["Pb", "4e", 0.2689, 0.7153, 0.2866], ["Al", "4e", 0.2285, 0.1383, 0.9183], ["Al", "4e", 0.4457, 0.6496, 0.6276], ["F", "4e", 0.052, 0.6338, 0.0576], ["F", "4e", 0.0659, 0.0819, 0.9372], ["F", "4e", 0.063, 0.2299, 0.3011], ["F", "4e", 0.1356, 0.0147, 0.7921], ["F", "4e", 0.2402, 0.7152, 0.4666], ["F", "4e", 0.28, 0.5351, 0.8417], ["F", "4e", 0.2995, 0.5967, 0.6599], ["F", "4e", 0.3382, 0.2363, 0.5489], ["F", "4e", 0.3427, 0.0815, 0.7179], ["F", "4e", 0.4015, 0.2022, 0.906], ["F", "4e", 0.4134, 0.0175, 0.0489], ["F", "4e", 0.4841, 0.6775, 0.1941]], "relaxed_in": "r²SCAN", "starting_structure": "a measured one from the Crystallography Open Database"}, "values": {"mean_charges_e": {"Pb": 1.65, "Al": 2.64, "F": -0.85}, "charges_of_unlike_sites_e": {"F1": -0.78, "F2": -0.85, "F3": -0.86, "F4": -0.87, "F5": -0.87, "F6": -0.78, "F7": -0.86, "F8": -0.86, "F9": -0.86, "F10": -0.9, "F11": -0.9, "F12": -0.86}, "mean_basin_volumes_Å3": {"Pb": 20.8, "Al": 3.0, "F": 13.3}}, "ground_state": {"method": "r²SCAN", "program": "our DFT code", "energy_above_hull_meV_per_atom": 0, "magnetic_order": "none"}, "notes_on_the_results": {"notes": ["The remaining notes are on the crystal's structure and ground state.", "The ground state's band edges weren't searched for again with spin–orbit coupling, so its gap with that may be too wide."]}, "run_times": {"this_property": ["Our DFT code, r²SCAN single point with Bader charges (68 atoms, 54 k-points): 1.9 min on 16 vCPUs (Intel Xeon)."]}}